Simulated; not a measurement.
{"formula": "Ba5Al5Si", "space_group": "P-6m2", "property": "surface energy and work function", "of": {"face": "(1 0 -1 1)", "terminations": ["BaAl, with 2 Ba at 0.69 Å beneath it as cut", "Al, with Ba at 0.11 Å beneath it as cut"]}, "method": {"name": "r²SCAN on a slab", "program": "dft", "known_error": "In our r²SCAN tests, work functions were 0.2 eV too low on average and up to 0.7 (37 faces of 16 crystals), and five elements' mean surface energies within 21% of measurement; compounds' are untested."}, "notes": ["The surface stress is rough: in our test on one face of a metal, it went from 0.8 to 1.9 N/m with the mesh and the thickness.", "The slab's two sides differ, so its energy and stress are their means, and any pair of numbers is in the order of the terminations.", "The slab is bare and stoichiometric. A learned potential (PET-OMat) chose its cut and starting positions, from which r²SCAN relaxed it, with its middle held. A reconstruction may have been missed, and no other thickness was tried."], "structure": {"cell": {"a": 5.987, "c": 11.119}, "sites": [["Ba", "1a", 0, 0, 0], ["Ba", "2h", "1/3", "2/3", 0.3205], ["Ba", "2i", "2/3", "1/3", 0.1975], ["Al", "2g", 0, 0, 0.3231], ["Al", "3k", 0.8226, 0.1774, 0.5], ["Si", "1c", "1/3", "2/3", 0]], "relaxed_in": "r²SCAN", "starting_structure": "a calculated one from the Open Quantum Materials Database", "slab": {"atoms": 33, "thickness_A": 14.1, "surface_cell": {"a": 5.99, "b": 12.63, "gamma": 76.3}}}, "values": {"mean_surface_energy_J_per_m2": 0.63, "work_function_eV": [2.14, 2.3], "mean_tensile_surface_stress_averaged_over_directions_N_per_m": 0.2, "outer_atoms_move_out_from_slab_middle_A": [{"Al": -0.48, "Ba": 0.16}, {"Al": -0.26}]}, "ground_state": {"method": "r²SCAN", "program": "dft", "energy_above_hull_meV_per_atom": 14, "magnetic_order": "none"}, "notes_on_the_results": {"notes": ["Relaxing forms new Al–Al bonds of 3.01 Å in place of severed ones.", "The cut breaks 16.3 Ba–Al (3.46 to 3.73 Å), 10.9 Ba–Ba (3.72 to 4.39 Å), 5.4 Ba–Si (3.46 to 4.09 Å) and 2.7 Al–Al (2.69 Å) bonds per nm², besides 2.7 Al–Al (3.19 Å) contacts, for the two new faces together.", "Another cut of this face gives 0.64 J/m², as the mean of its two sides."]}, "run_times": {"this_property": ["The learned potential PET-OMat, first guess at the structure, which DFT may not use (11 atoms): 7 s on 4 vCPUs (Intel Xeon).", "The learned potential PET-OMat, screening and relaxations of candidate slabs, 3 runs (at most 112 atoms): from 70 s (1 face) to 4.1 min (12 faces) on 16 vCPUs, summing to 6.5 min.", "r²SCAN relaxation in a fixed cell, 6 runs (cell with vacuum): from 12 s (11 atoms, 49 k-points, 5 steps) to 2.5 min (33 atoms, 21 k-points, 6 steps) on 16 vCPUs, summing to 7.3 min.", "r²SCAN single point, 2 runs (11 atoms): 28 s (600 k-points) and 54 s (100 k-points, cell with vacuum) on 4 vCPUs (Intel Xeon).", "r²SCAN single point, 8 runs: from 20 s (11 atoms, 650 k-points) to 80 s (33 atoms, 50 k-points, cell with vacuum) on 16 vCPUs, summing to 5.6 min.", "Together these used 5.3 vCPU-hours.", "These runs were for 6 cuts of its faces together."]}}